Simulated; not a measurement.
{"formula": "CsBiCuCl5", "space_group": "C2/c", "property": "orbital make-up of the electronic states", "method": {"name": "r²SCAN+rVV10, with Löwdin's projections of the states", "program": "our DFT code", "known_error": "In our tests on 61 crystals, our DFT code and VASP agreed within 0.05 eV on a centre and 1 point on a share nine times in ten, but another choice of orbitals often changes a share by 10 to 60% of itself, and typically moves a centre by 0.1 eV, or by 0.3 for an early metal's d and 0.7 for a metal's p."}, "notes": ["Our DFT code projects the states on free atoms' orbitals, made orthogonal by Löwdin's method, and our own script averages over energy, so counts and shares are approximate.", "A shell's centre is the mean energy of the middle 80% of its filled states, over all its element's atoms, and its marks are the means around their 10% and 90% points. Its count includes its share of the bonds, so a formally empty shell has one too.", "Energies are from the valence-band top, and states are counted down to −12 eV, or −17 for Cs 5p, Bi 6s, Bi 6p and Cl 3p. A shell may have gaps between its marks, so its centre is a mean and needn't be a level. Weight in a distant band can pull a mark far out, and the centre too.", "The shares of the highest filled and the lowest empty state are means over any states that are degenerate with them. Those within 0.3 eV can differ, since a flatter band nearby can outweigh that state.", "The rest of the states lies in shells that aren't named, such as most elements' outer s, or in no orbital, as between the atoms. Most metals' empty p shells aren't projected on, so their neighbours' counts and shares take in part of that weight.", "The empty d shell of Cs isn't projected on, so the other atoms' shares take in part of that weight.", "These states are calculated without spin–orbit coupling, which would split Bi 6p and Cs 5p.", "The remaining notes are on the crystal's structure and ground state.", "r²SCAN binds monovalent Cu in halides too weakly against divalent Cu and the metal, by 0.3 to 0.5 eV for each Cu atom in our tests against measurement. So it makes the real CuCl, CuBr and CuI unstable, and halides with less Cu too stable.", "r²SCAN+rVV10 puts Cu's and Ag's filled d levels too high, so such a compound's gap is typically 1 to 2 eV too narrow, and can close.", "With spin–orbit coupling a gap in r²SCAN+rVV10 is usually too narrow, so it needn't be nearer the real one than the gap without."], "values": {"filled_shells": {"Cs 5p": {"electrons_per_atom": 6.0, "centre_eV": -7.95, "lower_mark_eV": -8.0, "upper_mark_eV": -7.4}, "Bi 6s": {"electrons_per_atom": 2.0, "centre_eV": -10.7, "lower_mark_eV": -14.5, "upper_mark_eV": -3.4}, "Bi 6p": {"electrons_per_atom": 1.8, "centre_eV": null, "lower_mark_eV": null, "upper_mark_eV": -2.6}, "Cu 3d": {"electrons_per_atom": 9.8, "centre_eV": -0.53, "lower_mark_eV": -2.7, "upper_mark_eV": -0.1}, "Cl 3p": {"electrons_per_atom": 5.5, "centre_eV": -3.64, "lower_mark_eV": -5.4, "upper_mark_eV": -2.4}}, "shares_within_0.3_eV_of_the_valence_band_top_percent": {"Cu 3d": 80, "Cl 3p": 16, "Bi 6p": 1, "the rest": 2}, "shares_within_0.3_eV_of_the_conduction_band_bottom_percent": {"Bi 6p": 66, "Cl 3p": 12, "Cu 3d": 2, "the rest": 20}, "shares_of_the_highest_filled_state_percent": {"Cu 3d": 76, "Cl 3p": 21, "Bi 6s": 1, "the rest": 2}, "shares_of_the_lowest_empty_state_percent": {"Bi 6p": 68, "Cl 3p": 9, "Cu 3d": 1, "the rest": 22}}, "structure": {"cell": {"a": 8.85, "b": 11.984, "c": 9.984, "beta": 111.33}, "sites": [["Cs", "4e", 0, 0.36, 0.25], ["Bi", "4a", 0, 0, 0], ["Cu", "4e", 0, 0.6943, 0.25], ["Cl", "4e", 0, 0.0818, 0.25], ["Cl", "8f", 0.1052, 0.2082, 0.6069], ["Cl", "8f", 0.1933, 0.4126, 0.9293]], "relaxed_in": "r²SCAN+rVV10", "starting_structure": "a calculated one from the Alexandria database"}, "ground_state": {"method": "r²SCAN+rVV10", "program": "our DFT code", "energy_above_hull_meV_per_atom": 61, "magnetic_order": "none"}, "notes_on_the_results": {"notes": ["Part of Bi 6p lies far down, among the s bands, which pull its lower mark down to −16.0 eV, and can pull its centre too, which comes out at −6.40 eV, so neither is given as a value.", "The highest energy at which Cs 5p holds most of the states is −7.85 eV, and the next band begins 1.45 eV above that."]}, "run_times": {"this_property": ["Our DFT code, r²SCAN+rVV10 single point with density of states (16 atoms, 48 k-points, 384-point k-mesh for the density of states): 57 s on 16 vCPUs (Intel Xeon)."]}}